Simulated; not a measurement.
{"material": "A free film of wurtzite (P6₃mc) GaN with (10-10) faces, 8 layers of cations thick, at its crystal's own lattice, bare", "series": ["A free film of wurtzite (P6₃mc) GaN with (10-10) faces, at its crystal's own lattice, bare. What changes is the thickness.", "A free film of a compound in the phase wurtzite (P6₃mc) with (10-10) faces, 8 layers of cations thick, at its crystal's own lattice, bare. What changes is the compound."], "method": "Plane-wave PAW DFT in VASP 6.6.1, with static nuclei and a 600 eV cutoff, on a neutral periodic film of Ga16N16 with 14 Å of vacuum and a dipole correction. It was cut from the crystal's r²SCAN+rVV10 structure (indexed on a cell of 3.185, 3.185 and 5.188 Å at 90.0°, 90.0° and 120.0°), with a face of 3.185 × 5.188 Å at 90.0°. Energies are on a 3×3 k-mesh that is shifted off Γ. Levels are on a 6×4 one with Γ, which can miss a band's edge, and so are HSE06's energies, as differences from r²SCAN+rVV10's. One-shot HSE06 is HSE06's energy and levels on r²SCAN+rVV10's orbitals, without self-consistency. There is no vibrational energy, substrate or electrode. The learned potential PET-MAD, with an electrostatic term of ours, relaxed 212 arrangements of a face on 2 cuts of the crystal, with the inside held, and then 24 whole films. It also relaxed 2 starts made from the forms that like films take at another thickness or strain, in a smaller cell or in a like compound. With steps from PET-MAD, r²SCAN+rVV10 relaxed 2 structures, and this is the lowest that keeps the phase. The others ended +0.10 eV from it. No larger cell was searched, and no other phase unless this film or a like one fell into it. Every atom was free, with no symmetry. The other functionals' values are single points on that structure and on its crystal's. By our own marks, a film keeps its phase if at most a twentieth of its middle layers' bonds break, as few are new, and as vectors they lie within 0.28 Å of the crystal's on average. A bond that moves by over 1.2 Å counts as broken.", "known_errors": ["r²SCAN+rVV10's bare surface energies, as means over Wulff shapes, against 17 measured on oxides, nearly all by calorimetry on powders: 28% off on average (our mark is 25%), and 7 are too large in size; the changes between them are 79% off (mark 50%), and 37 of 49 go the right way. This missed our marks. The measurements disagree too: monoclinic ZrO2 has 3.45 J/m² by its heat of solution (Radha et al., 2009), and 1.93 by that of adsorbing water (Drazin and Castro, 2015).", "r²SCAN+rVV10's shifts of the outer atoms, against 18 from diffraction on TiO2, Al2O3, MgO and ZnO: 64% off on average (our mark is 40%), and 12 are too large in size; 16 of 18 have the right sign. This missed our marks.", "The crystals' ionisation energies in HSE06, one-shot or self-consistent, against 9 from photoemission on oxides and GaN: 7% off on average (our mark is 10%), and 3 are too large in size; the changes between them are 71% off (mark 50%), and 24 of 27 go the right way. This missed our marks.", "A search with twice the effort, from another seed, found a lower form, by over 0.02 J/m², in 0 of 40 bare films that keep their phase. The largest gain was 0.00 J/m², or 0% of their mean surface energy.", "The records give the forms so found, but a film with no such start may have missed as much.", "In PBEsol, Quantum ESPRESSO's energies for each area differ from VASP's by 1.1% on average, in 82 of our bare films.", "On average over the 22 of our bare GaN films that had both, one-shot HSE06 differs from self-consistent HSE06 by 0.2% in the energy for each area, +0.15 eV (+2.4%) in the ionisation energy and -0.00 eV (-0.1%) in the gap."], "thickness_at_the_crystal's_density_nm": 2.21, "r²SCAN+rVV10_phase": "Of the 40 bonds that its middle has as cut, it has broken 0, and it has made 0 new. As vectors they lie 0.01 Å from the crystal's. The coordination there is 4.0. So it keeps its phase.", "energies": {"about": "The film's energy over that of its crystal, for the area of its two faces, so it's their mean.", "surface_energy_J_per_m2": {"r²SCAN+rVV10": 2.096, "r²SCAN": 1.876, "PBEsol": 1.771, "LDA": 1.913, "one-shot HSE06": 1.791, "spread_as_percent_of_the_main_value": 16}, "the_compound's_usual_phase": "wurtzite (P6₃mc)", "the_film's_energy_over_that_phase's_crystal_meV_per_cation": {"r²SCAN+rVV10": 270.1, "r²SCAN": 241.8, "PBEsol": 228.3, "LDA": 246.6, "one-shot HSE06": 230.9}}, "r²SCAN+rVV10_stress": {"about": "The film's stress beyond its crystal's, as the mean of its two faces. It's positive where a face would shrink, and x is along the cell's first axis.", "surface_stress_N_per_m": {"xx": -2.01, "yy": -1.17, "xy": 0.0}}, "r²SCAN+rVV10_polarisation": {"cations'_mean_shift_against_the_anions_along_x_y_and_the_normal_A": {"in_the_crystal": [0.0, 0.64, 0.0], "in_the_film's_middle": [0.0, 0.642, 0.0]}, "about_that_shift": "The film's is the crystal's, plus the mean change in each middle cation's offset from the centre of the 5 anions that are its nearest in the unstrained crystal.", "that_shift_in_the_middle_along_the_crystal's_as_percent_of_it": 100}, "levels_eV": {"the_top's_vacuum_over_the_bottom's": {"r²SCAN+rVV10": 0.0, "r²SCAN": 0.0, "PBEsol": 0.0, "LDA": 0.0}, "about_the_edges": "Against the vacuum beside each face. The film's own edges are its last filled and first empty levels, wherever in the film they lie. The crystal's edges are those of the bulk, placed by the mean potential at the middle layers' cations, so they leave out surface states and confinement.", "the_film's_own_edges": {"r²SCAN+rVV10": {"top": {"ionisation_energy": 5.93, "electron_affinity": 3.92}, "bottom": {"ionisation_energy": 5.93, "electron_affinity": 3.92}, "gap": 2.01}, "one-shot HSE06": {"top": {"ionisation_energy": 6.51, "electron_affinity": 3.6}, "bottom": {"ionisation_energy": 6.51, "electron_affinity": 3.6}, "gap": 2.91}}, "the_crystal's_edges": {"r²SCAN+rVV10": {"top": {"ionisation_energy": 6.05, "electron_affinity": 3.77}, "bottom": {"ionisation_energy": 6.05, "electron_affinity": 3.77}, "gap": 2.28}, "one-shot HSE06": {"top": {"ionisation_energy": 6.6, "electron_affinity": 3.44}, "bottom": {"ionisation_energy": 6.6, "electron_affinity": 3.44}, "gap": 3.16}}}, "r²SCAN+rVV10_structure": {"about": "Coordinations are Hoppe's effective ones, with their weighted bond lengths. An anion's charge is Bader's, with its hydrogens'. A face's anions are those down to 1.2 Å under its outer layer of cations.", "space_group_within_0.05_A": "Pmc2_1", "its_cut_leaves_two_like_faces": true, "the_crystal": {"coordination": 4.0, "bond_A": 1.949, "bader_charge_e": 1.62, "anions": ["2 N on 4 cations at 1.95 Å, -1.62 e"]}, "layers_of_cations_from_the_top": {"coordination": [3.4, 4.0, 4.0, 4.0, 4.0, 4.0, 4.0, 3.4], "bond_A": [1.902, 1.949, 1.948, 1.948, 1.948, 1.948, 1.949, 1.902], "bader_charge_e": [1.57, 1.61, 1.62, 1.62, 1.62, 1.62, 1.61, 1.57]}, "spacings_between_them_A": [2.683, 2.744, 2.752, 2.753, 2.752, 2.744, 2.683], "their_changes_from_the_crystal's_percent": [-2.7, -0.5, -0.2, -0.2, -0.2, -0.5, -2.7], "each_face's_anions_and_any_foreign_ones_inside": {"top": ["1 N on 3 cations at 1.86 Å, -1.54 e", "1 N on 4 cations at 1.94 Å, -1.59 e"], "bottom": ["1 N on 3 cations at 1.86 Å, -1.54 e", "1 N on 4 cations at 1.94 Å, -1.59 e"]}, "cell_A": [[3.185, 0.0, 0.0], [0.0, 5.188, 0.0], [0.0, 0.0, 34.2]], "fractional_positions": {"N": "0.0017 0.8772 0.7949; 0.5018 0.3721 0.7689; 0.5015 0.8786 0.7149; 0.0016 0.3767 0.6879; 0.0011 0.8786 0.6342; 0.5011 0.3784 0.6074; 0.5006 0.8788 0.5537; 0.0006 0.3787 0.5269; 0.0001 0.8786 0.4731; 0.5001 0.3786 0.4463; 0.4996 0.8782 0.3926; 0.9997 0.3784 0.3658; 0.9993 0.8769 0.3121; 0.4994 0.3789 0.2851; 0.4992 0.8727 0.2311; 0.9993 0.3778 0.2051", "Ga": "0.0018 0.5310 0.7875; 0.5017 0.9961 0.7714; 0.5016 0.5043 0.7135; 0.0015 0.9988 0.6884; 0.0012 0.5026 0.6340; 0.5011 0.0018 0.6075; 0.5007 0.5024 0.5536; 0.0006 0.0022 0.5269; 0.0001 0.5021 0.4731; 0.5000 0.0022 0.4464; 0.4997 0.5015 0.3925; 0.9996 0.0024 0.3660; 0.9994 0.4990 0.3116; 0.4993 0.0045 0.2865; 0.4993 0.4967 0.2287; 0.9993 0.0316 0.2125"}}, "run_times": ["a crystal's r²SCAN+rVV10 relaxation in VASP, with steps from PET-MAD (4 atoms): 391 s on 8 vCPUs (AMD EPYC).", "a search of the faces with the learned potential PET-MAD, 3 runs (32 atoms): 102 to 305 s each on 16 vCPUs (AMD EPYC, Intel Xeon).", "a film's r²SCAN+rVV10 relaxation in VASP, with steps from PET-MAD, 2 runs (32 atoms): 464 to 734 s each on 16 vCPUs (AMD EPYC, Intel Xeon).", "relaxations with the learned potential PET-MAD, 2 runs (32 atoms): 21 to 42 s each on 8 vCPUs (AMD EPYC).", "a film's single points in VASP, in r²SCAN+rVV10, r²SCAN, PBEsol and the LDA, with Bader's charges by critic2 (32 atoms): 558 s on 16 vCPUs (Intel Xeon).", "a film's one-shot HSE06 single point in VASP, after one in r²SCAN+rVV10 (32 atoms): 945 s on 16 vCPUs (Intel Xeon).", "a crystal's single points in VASP, in r²SCAN+rVV10, r²SCAN, PBEsol and the LDA, with Bader's charges by critic2, 2 runs (4 atoms): 149 to 286 s each on 8 vCPUs (AMD EPYC).", "a crystal's one-shot HSE06 single point in VASP, after one in r²SCAN+rVV10, 2 runs (4 atoms): 320 to 373 s each on 8 vCPUs (AMD EPYC)."]}